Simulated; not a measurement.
{"formula": "CuGeSe3", "space_group": "P2_1/m", "property": "one free layer's structure and bands, and the energy to peel it off the crystal", "method": {"name": "r²SCAN+rVV10", "program": "dft", "known_error": "In our tests its exfoliation energies lay within the wide scatter of measurements for three crystals and 35% under the one measurement for a fourth, and of gapless layers only graphene has been compared, whose work function it put 0.3 eV too low."}, "notes": ["The layer is polar, so its work functions are for its lower face and then its upper one, by the heights in its structure.", "The layer's values leave out spin–orbit coupling.", "The layer was relaxed with about 14 Å of vacuum between its images, keeping its symmetry, and wasn't tested for distortions or unstable vibrations. Its cell is converged to about 0.3% by its stress, with any steps made between relaxations in fixed cells.", "The space group and the ground state are the bulk crystal's, as are the sizes of the errors in the later notes, though their warnings about the method hold for the layer too."], "caution": "Some of these results are doubtful; see the notes after them.", "structure": {"free_layer": {"layer_group_in_its_standard_setting": "pm11", "cell": {"a": 3.582, "b": 6.785, "gamma": 90.0}, "columns": ["element", "x", "y", "height_Å"], "atoms": [["Cu", 0.0, 0.121, 1.183], ["Ge", 0.5, 0.6142, -0.008], ["Se", 0.0, 0.6075, -1.544], ["Se", 0.5, 0.8906, 1.446], ["Se", 0.5, 0.3504, 1.544]], "relaxed_in": "r²SCAN+rVV10"}, "bulk_crystal": {"cell": {"a": 6.849, "b": 3.598, "c": 9.741, "beta": 99.57}, "sites": [["Cu", "2e", 0.1746, 0.25, 0.1748], ["Ge", "2e", 0.2994, 0.25, 0.6901], ["Se", "2e", 0.0628, 0.25, 0.8457], ["Se", "2e", 0.6014, 0.25, 0.8491], ["Se", "2e", 0.7436, 0.25, 0.4693]], "relaxed_in": "r²SCAN+rVV10", "starting_structure": "a calculated one from the Alexandria database"}}, "values": {"exfoliation_energy_meV_per_Å2": 21.3, "exfoliation_energy_meV_per_atom": 105, "layer_band_gap_eV": 0.0, "layer_states_at_fermi_level_per_eV_per_atom": 0.23, "layer_work_function_eV": [4.81, 5.08], "layer_step_in_vacuum_level_eV": 0.27, "layer_magnetic_order": "none", "layer_thickness_between_outermost_nuclei_Å": 3.09, "layer_strain_when_freed_percent": {"least": -0.9, "greatest": -0.4}, "layer_spacing_in_the_crystal_Å": 4.8, "shortest_contact_between_layers_Å": 3.17}, "ground_state": {"method": "r²SCAN+rVV10", "program": "dft", "energy_above_hull_meV_per_atom": 87, "magnetic_order": "none"}, "notes_on_the_results": {"notes": ["The shortest contact between the crystal's layers is Cu–Se, which may be partly a chemical bond, unlike those in the van der Waals crystals of our tests.", "The remaining notes are on the crystal's structure and ground state.", "The crystal's relaxation moved far from the starting structure."]}, "run_times": {"this_property": ["r²SCAN+rVV10 single point, 11 runs: from 15 s (5 atoms, 128 k-points, spin-polarised, cell with vacuum) to 44 s (10 atoms, 896 k-points) on 16 vCPUs (AMD EPYC), summing to 4.9 min.", "r²SCAN+rVV10 single point, 2 runs (5 atoms, 128 k-points, cell with vacuum): 25 to 37 s each on 4 vCPUs (AMD EPYC).", "r²SCAN+rVV10 relaxation in a fixed cell, 4 runs (5 atoms, 128 k-points, cell with vacuum): from 11 s (5 steps) to 18 s (4 steps) on 16 vCPUs (AMD EPYC), summing to 59 s.", "r²SCAN+rVV10 single point with band energies (5 atoms, 128 k-points, bands at 161 k-points, cell with vacuum): 11 s on 16 vCPUs (AMD EPYC).", "Together these used 1.7 vCPU-hours."]}}